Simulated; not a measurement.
{"formula": "Ag5SbS4", "space_group": "Cmc2_1", "property": "Seebeck coefficient against doping and temperature", "of": {"carriers": "holes"}, "method": {"name": "Boltzmann equation at a constant relaxation time, on HSE06's bands with spin–orbit coupling, as our own script fitted them to its levels and r²SCAN's", "program": "The DFT code and BoltzTraP2 26.3.1", "known_error": "In our tests on 16 doped crystals with gaps under 1 eV in r²SCAN, it missed 66 measured coefficients by 20 μV/K in the median, and nine in ten by under 70. Our checks add no k-points between the lines that a note describes, so a value can occasionally be off by several times what they show, above all where many bands cross near an edge, as in a supercell."}, "notes": ["Each mass is that of one parabolic band with as many holes and the same conductivity or Seebeck coefficient.", "The values without an axis are for grains of all orientations side by side.", "While one sign of carrier conducts, the coefficient depends on how the relaxation time changes with energy, and not on its length. The second set of values has scattering in proportion to the density of states, which in doped crystals missed measurements by more, nearly always falling short, and sometimes had the wrong sign.", "The highest power factor is sought among the dopings of 10¹⁷ to 10²¹ per cm³ that give the coefficient the carriers' own sign, and leave the Fermi level within 0.5 eV of the gap.", "Doping only moves the Fermi level in the static crystal's bands, which is crude at 10²¹ per cm³. Phonon drag and polarons are left out, and whether the crystal can be so doped or so heated isn't calculated.", "The remaining notes are on the crystal's structure and ground state.", "r²SCAN puts Cu's and Ag's filled d levels too high, so such a compound's gap is typically 0.6 to 1.1 eV too narrow, and can close."], "values": {"net_doping_per_cm3": [1e+18, 1e+19, 1e+20, 1e+21], "seebeck_coefficient_microvolt_per_K": {"300 K": [563, 368, 199, 61], "600 K": [676, 479, 285, 108], "900 K": [725, 527, 331, 144]}, "seebeck_coefficient_with_scattering_by_density_of_states_microvolt_per_K": {"300 K": [458, 264, 103, 49], "600 K": [592, 395, 210, 71], "900 K": [655, 460, 267, 95]}, "seebeck_coefficient_by_axis_microvolt_per_K": {"a": {"300 K": [571, 377, 204, 55], "600 K": [674, 476, 281, 95], "900 K": [714, 516, 319, 126]}, "b": {"300 K": [null, null, null, null], "600 K": [null, null, null, null], "900 K": [null, null, null, null]}, "c": {"300 K": [560, 365, 196, 67], "600 K": [681, 483, 291, 121], "900 K": [738, 540, 344, 161]}}, "conductivity_over_relaxation_time_1e18_per_ohm_m_s": {"300 K": [0.025, 0.24, 2.3, 19], "600 K": [0.02, 0.2, 2.0, 17], "900 K": [0.017, 0.17, 1.7, 15]}, "conductivity_over_relaxation_time_by_axis_1e18_per_ohm_m_s": {"a": {"300 K": [0.047, 0.47, 4.5, 38], "600 K": [0.04, 0.4, 3.9, 33], "900 K": [0.033, 0.33, 3.3, 27]}, "b": {"300 K": [null, null, null, null], "600 K": [null, null, null, null], "900 K": [null, null, null, null]}, "c": {"300 K": [0.02, 0.19, 1.8, 15], "600 K": [0.016, 0.16, 1.6, 14], "900 K": [0.015, 0.15, 1.4, 13]}}, "undoped_seebeck_coefficient_microvolt_per_K": {"900 K": -553}, "undoped_seebeck_coefficient_with_scattering_by_density_of_states_microvolt_per_K": {"900 K": -840}, "undoped_seebeck_coefficient_by_axis_microvolt_per_K": {"a": {"900 K": -325}, "b": {"900 K": -818}, "c": {"900 K": -655}}, "undoped_conductivity_over_relaxation_time_1e18_per_ohm_m_s": {"900 K": 0.00047}, "undoped_conductivity_over_relaxation_time_by_axis_1e18_per_ohm_m_s": {"a": {"900 K": 0.00059}, "b": {"900 K": 0.00031}, "c": {"900 K": 0.00052}}, "undoped_carriers_of_each_sign_per_cm3": {"900 K": 5400000000000000.0}, "fermi_level_below_the_valence_band_top_eV": {"300 K": [-0.09, -0.03, 0.04, 0.17], "600 K": [-0.26, -0.14, -0.02, 0.15], "900 K": [-0.46, -0.28, -0.1, 0.12]}, "conductivity_mass_in_electron_masses": {"300 K": [1.1, 1.2, 1.2, 1.5], "600 K": [1.4, 1.4, 1.4, 1.7], "900 K": [1.6, 1.6, 1.6, 1.9]}, "seebeck_mass_in_electron_masses": {"300 K": [1.7, 1.7, 2.0, 2.1], "600 K": [2.1, 2.1, 2.1, 2.0], "900 K": [2.0, 2.0, 2.0, 1.9]}, "highest_power_factor_over_relaxation_time_1e10_W_per_m_K2_s": {"300 K": 11, "600 K": 23, "900 K": 32}, "doping_at_that_power_factor_per_cm3": {"300 K": 3e+20, "600 K": 5e+20, "900 K": 7e+20}, "seebeck_coefficient_at_that_power_factor_microvolt_per_K": {"300 K": 127, "600 K": 164, "900 K": 173}, "gap_of_these_bands_eV": 1.54}, "structure": {"cell": {"a": 7.79, "b": 12.387, "c": 8.811}, "sites": [["Ag", "4a", 0, 0.1426, 0], ["Ag", "8b", 0.1927, 0.0592, 0.3485], ["Ag", "8b", 0.1845, 0.3776, 0.161], ["Sb", "4a", 0, 0.3267, 0.5645], ["S", "4a", 0, 0.0254, 0.6522], ["S", "4a", 0, 0.4843, 0.9713], ["S", "8b", 0.2318, 0.2659, 0.3974]], "relaxed_in": "r²SCAN", "starting_structure": "a measured one from the Crystallography Open Database"}, "ground_state": {"method": "r²SCAN", "program": "dft", "energy_above_hull_meV_per_atom": 8, "magnetic_order": "none"}, "notes_on_the_results": {"notes": ["The bands are r²SCAN's, corrected by a fit to HSE06's own levels at 37 k-points. Near the edges the fit misses a point that is left out of it by about 3 meV, on average.", "The bands have a gap of 1.54 eV, against a gap of 0.98 eV in r²SCAN with spin–orbit coupling.", "Within 0.3 eV of their top, the valence bands have maxima at Γ (one valley), at Γ (one valley, 0.12 eV lower) and at Γ (one valley, 0.28 eV lower).", "The sums count the calculated bands' states within 1.2 eV of the band edges, with BoltzTraP2's limit on the Fermi function's argument (fd._FD_XMAX) set to 60. For the second set, our script finds the mean squared velocity at each energy in bins of 0.005 meV, on up to eight randomly shifted k-meshes.", "BoltzTraP2 interpolated the bands from 377 k-points that symmetry leaves distinct, and misses further points near the edges by about 1 meV. The crystal's lattice planes lie up to 8.8 Å apart, so each k-point near a band edge was put on a line of 12 across the zone, at right angles to those planes. As a check, the sums were repeated with lines of half as many, and with a Fourier series that is smoother from one line to the next, each time with other random shifts. That changes the given tables of Seebeck coefficients and conductivities by 3% or less, with a coefficient's size taken as at least 86 μV/K and at most 500. Any that it changes by over 5%, or doesn't give, is null, as is an axis's coefficient wherever its conductivity is. So is any mass or power factor that rests on one, or itself changes by over 10%, or whose best doping isn't settled.", "The undoped values hang on the gap, and the coefficient above all on the assumption that electrons and holes have the same relaxation time. At 900 K they hold only for a perfect crystal, since a real one's defects can outnumber so few carriers. At 300 and 600 K so few carriers cross the gap that they aren't given."]}, "run_times": {"this_property": ["r²SCAN+SOC single point with band energies, 7 runs (20 atoms, 36 k-points): from 28 s (bands at 7 k-points) to 2.0 min (bands at 43 k-points) on 16 vCPUs, summing to 7.0 min.", "Gaussian-process model of a hybrid's correction to the bands, 3 runs: 1 to 2 s each on 4 vCPUs, summing to 5 s.", "HSE06+SOC single point with band energies, 5 runs (20 atoms, 16 k-points, bands at 6 k-points, light settings): 3.5 to 8.2 min each on 32 vCPUs, summing to 24 min.", "r²SCAN+SOC single point with band energies, 5 runs (20 atoms, 36 k-points): from 95 s (bands at 49 k-points) to 3.8 min (bands at 48 k-points) on 16 vCPUs (Intel Xeon), summing to 11 min.", "BoltzTraP2, band interpolation and Boltzmann transport, 3 runs (20 atoms, 24 bands): from 14 s (292 irreducible k-points) to 17 s (377 irreducible k-points) on 4 vCPUs (AMD EPYC), summing to 45 s.", "BoltzTraP2, band interpolation and search for valleys (20 atoms, 24 bands, 141 irreducible k-points): 4 s on 4 vCPUs (AMD EPYC).", "Together these used 18 vCPU-hours."]}}